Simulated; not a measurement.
{"formula": "C20H12N2O2", "space_group": "P-1", "property": "refractive index and optical absorption", "method": {"name": "r²SCAN+rVV10 by independent particles, moved to HSE06's gap, without excitons, local fields, phonons or spin–orbit coupling", "program": "dft", "known_error": "In our tests on three crystals of molecules or rare-gas atoms the refractive index was 6 to 9% too high, partly because their relaxed cells are denser than the measured ones."}, "notes": ["Local fields, which are strong in a molecule or a molecular ion, would lower the index most along its bonds, and can halve the birefringence, though they hardly changed a carbonate's.", "The onsets rest on HSE06's gap, which is too narrow in such crystals, and leave out excitons, which lower a real edge and so take back much of that error, or reverse it. In our two tests, that gap lay 0.3 and 0.4 eV above the measured edge of absorption.", "Coordinates of k are in the reciprocal axes of the conventional cell."], "caution": "The crystal's structure or ground state is in some doubt; see the notes after the results.", "values": {"refractive_index_at_long_wavelengths": 2.05, "electronic_permittivity": 4.33, "refractive_index_at_589_nm": 2.54, "refractive_index_at_589_nm_by_polarisation": {"at 27° from a": 1.63, "at 19° from c": 2.64, "nearly perpendicular to the ac plane": 3.33}, "birefringence_at_long_wavelengths": 0.839, "birefringence_at_589_nm": 1.699, "abbe_number": null, "onset_of_direct_absorption_at_1_per_μm_eV": 2.02, "onset_above_band_gap_eV": 0.03, "onset_of_direct_absorption_at_10_per_μm_eV": 2.21, "direct_absorption_at_589_nm_per_μm": 4.8, "efficiency_of_an_ideal_solar_cell_0.5_μm_thick_by_direct_absorption_percent": 15.8}, "structure": {"cell": {"a": 3.734, "b": 6.387, "c": 14.621, "alpha": 101.7, "beta": 97.39, "gamma": 100.35}, "sites": [["C", "2i", 0.0203, 0.1747, 0.0773], ["C", "2i", 0.0382, 0.3565, 0.1579], ["C", "2i", 0.1355, 0.5363, 0.6839], ["C", "2i", 0.1241, 0.6999, 0.7631], ["C", "2i", 0.1367, 0.0428, 0.9192], ["C", "2i", 0.1525, 0.214, 0.9964], ["C", "2i", 0.2822, 0.5879, 0.6078], ["C", "2i", 0.2715, 0.9205, 0.7642], ["C", "2i", 0.4191, 0.8083, 0.6085], ["C", "2i", 0.4159, 0.9727, 0.6853], ["H", "2i", -0.0278, 0.6319, 0.3145], ["H", "2i", 0.2897, 0.4602, 0.5472], ["H", "2i", 0.2631, 0.381, 0.9939], ["H", "2i", 0.4082, 0.2375, 0.8423], ["H", "2i", 0.4734, 0.8569, 0.3123], ["H", "2i", 0.4655, 0.1503, 0.4516], ["O", "2i", 0.1823, 0.5483, 0.1582], ["N", "2i", 0.2716, 0.0826, 0.8404]], "relaxed_in": "r²SCAN+rVV10", "starting_structure": "a measured one from the Crystallography Open Database"}, "ground_state": {"method": "r²SCAN+rVV10", "program": "dft", "energy_above_hull_meV_per_atom": 168, "magnetic_order": "none"}, "notes_on_the_results": {"notes": ["Every transition is moved up by 0.54 eV, which makes the least direct gap 2.02 eV, as in HSE06. The band gap in HSE06 is 1.99 eV, and without phonons nothing is absorbed between the two.", "The transition across r²SCAN+rVV10's least direct gap, at the zone-boundary point k = (0, 0.5, 0), is weak: its Kane energy 2|p|²/m is 0.28 eV, as a mean over polarisations. The first transition at that point whose mean Kane energy is 1 eV or more lies 1.74 eV higher.", "Some polarisation reaches 1 per μm at 2.02 eV, and at 2.25 eV all of them do, a spread of 0.23 eV. The first polarisation lies at 35° from b and the last at 31° from c, 74° apart.", "Up to 9 eV, the mean ε₂, smoothed by 0.1 eV, has 5 peaks, of which the lowest in energy and the most prominent are 3.4 at 2.3 eV, 14 at 4.0 eV, 2.3 at 5.2 eV and 2.8 at 5.7 eV.", "Light of 589 nm lies above the direct gap, so the index there is the real part of a complex one, which we haven't tested and which can change fast with the wavelength. The mean index doesn't rise from 656 nm to 486, where it is 2.31 and 1.46, so it has no Abbe number.", "The mean indices, the absorption, its onsets and the efficiency are from n and k averaged over the three principal polarisations, whose permittivities are the eigenvalues of the complex tensor. The electronic permittivity is the mean of those eigenvalues in the static limit, and so needn't be the mean index squared. At 589 nm the three polarisations have indices of 1.64, 2.67 and 3.30, and coefficients 4πk/λ of 0.68, 0.66 and 13 per μm. The principal polarisations aren't all linear here, so their indices differ from those of linear ones, which give the birefringence. The onsets that are given for single polarisations are for linear ones, which needn't be these. Where the polarisations differ much, a real film or powder can be far from their mean, depending on its grains' size and orientation.", "Sunlight (AM1.5G) offers 14.8 mA/cm² above the band gap of 1.99 eV, of which a film 500 nm thick on a mirror, with no reflection at its front, absorbs 10.2. With only the radiative loss of a perfect absorber with that gap, a film's efficiency would be 15.8%.", "At photon energies where a polarisation has a negative ε₁ and an ε₂ under 0.05, it reflects light and hardly absorbs it, so its k counts as zero in the absorption, the onsets and the efficiency. That holds for a uniform film, and for these smeared lines, which have no far tails. Lines with tails could absorb much of that light, and so could a film of very fine grains, unless all three ε₁ are negative. Counting that k would raise the efficiency from 15.8 to 16.6%.", "The remaining notes are on the crystal's structure and ground state.", "In our tests on crystals of molecules, so narrow a gap in r²SCAN+rVV10 was typically 25 to 40% narrower than HSE06's, which may itself be too narrow."]}, "run_times": {"this_property": ["HSE06 single point with band energies (36 atoms, 56 k-points, bands at 5 k-points): 23 s on 32 vCPUs (AMD EPYC).", "r²SCAN+rVV10 single point with independent-particle optics (36 atoms, 56 k-points, 28-point k-mesh for the optics, 141 bands, k·p interpolation between the k-points): 18 s on 16 vCPUs (AMD EPYC).", "r²SCAN+rVV10 single point with independent-particle optics (36 atoms, 56 k-points, 1 k-point for the optics, 43 empty bands): 19 s on 16 vCPUs (AMD EPYC).", "Together these used 22 vCPU-minutes."]}}